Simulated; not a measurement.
{"formula": "CaMn2(P2O7)2", "space_group": "P1", "property": "piezoelectric response", "method": {"name": "r²SCAN+U (U = 1.7 eV on Mn), from the Berry phases and stresses of strained cells, the Born charges and the vibrations at Γ, at 0 K, with those charges from Berry phases, and with the electronic permittivity in HSE06, in its magnetic order", "program": "dft", "known_error": "In our tests of r²SCAN on three crystals like wurtzite, d₃₃ was 2 to 20% from the measured one, and a soft crystal's coefficients, or those whose electrons' and atoms' parts largely cancel, can be much further off; none of those tests was on a magnet."}, "notes": ["Perturbation theory here doesn't take r²SCAN with spin, so the electronic permittivity, on which k² and g rest in part, is HSE06's. In our tests HSE06's electronic permittivity was 5% below the measured one in MnO, and 7 to 25% below PBEsol+U's in four oxides.", "The coefficients are the independent ones of one domain, in Voigt's notation, with x along a and y in the plane of a and b. e is for a held strain, and d for a free crystal. Both change sign in the inverted crystal.", "The remaining notes are on the crystal's structure and ground state.", "In our tests on oxides, the gap in r²SCAN with a U missed measured ones by 0.5 eV on average, and was about as often too wide as too narrow.", "r²SCAN+U can choose the wrong magnetic order, or give one to a crystal that really has none."], "values": {"largest_longitudinal_e_C_per_m2": 0.85, "largest_longitudinal_d_pC_per_N": 17.0, "largest_shear_d_pC_per_N": 24.2, "size_of_hydrostatic_d_pC_per_N": 11.7, "largest_longitudinal_g_mV_m_per_N": 222, "largest_thickness_coupling_k2_percent": 10.0, "largest_shear_thickness_coupling_k2_percent": 14.5, "largest_clamped_film_e31f_C_per_m2": 0.87, "largest_harvesting_figure_GPa": 10.5, "e_C_per_m2": {"e11": -0.09, "e12": 0.12, "e13": 0.04, "e14": 0.06, "e15": 0.07, "e16": -0.11, "e21": -0.31, "e22": -0.3, "e23": -0.27, "e24": -0.35, "e25": 0.19, "e26": 0.19, "e31": 0.21, "e32": -0.2, "e33": -0.15, "e34": -0.16, "e35": 0.09, "e36": 0.18}, "d_pC_per_N": {"d11": -0.3, "d12": 1.1, "d13": 0.2, "d14": 2.2, "d15": 1.6, "d16": -3.2, "d21": -0.8, "d22": -1.2, "d23": -8.3, "d24": -12.8, "d25": 14.3, "d26": 10.2, "d31": 1.3, "d32": -1.4, "d33": -5.4, "d34": -5.8, "d35": 8.5, "d36": 7.3}}, "structure": {"cell": {"a": 6.196, "b": 6.195, "c": 7.379, "alpha": 88.66, "beta": 65.09, "gamma": 82.62}, "sites": [["Ca", "1a", -0.0045, 0.0103, 0.0058], ["Mn", "1a", 0.2689, 0.4825, 0.1662], ["Mn", "1a", 0.591, 0.1831, 0.6934], ["P", "1a", 0.1314, 0.2227, 0.5827], ["P", "1a", 0.3763, 0.9732, 0.1918], ["P", "1a", 0.4753, 0.6935, 0.6807], ["P", "1a", 0.719, 0.4515, 0.2829], ["O", "1a", 0.1263, 0.4253, 0.4704], ["O", "1a", 0.2119, 0.7594, 0.7669], ["O", "1a", 0.2372, 0.7971, 0.1652], ["O", "1a", 0.265, 0.0243, 0.425], ["O", "1a", 0.2658, 0.2171, 0.717], ["O", "1a", 0.2989, 0.1729, 0.0912], ["O", "1a", 0.5457, 0.4856, 0.773], ["O", "1a", 0.568, 0.6361, 0.4466], ["O", "1a", 0.5873, 0.4378, 0.1497], ["O", "1a", 0.6197, 0.8733, 0.6885], ["O", "1a", 0.6377, 0.9122, 0.116], ["O", "1a", 0.7423, 0.2365, 0.3805], ["O", "1a", 0.8871, 0.1578, 0.7249], ["O", "1a", 0.9655, 0.5189, 0.1511]], "relaxed_in": "r²SCAN+U (U = 1.7 eV on Mn)", "starting_structure": "a calculated one from the Materials Project"}, "ground_state": {"method": "r²SCAN+U", "program": "dft", "energy_above_hull_meV_per_atom": 27, "magnetic_order": "ferrimagnetic"}, "notes_on_the_results": {"notes": ["Elastic constants, with the atoms free and no field: C₁₁ = 238, C₁₂ = 50.0, C₁₃ = 34.4, C₂₂ = 186, C₂₃ = 29.9, C₃₃ = 66.1, C₄₄ = 30.8, C₅₅ = 28.1 and C₆₆ = 39.9 GPa, among others.", "The longitudinal e is largest in size along (x, y, z) = (−0.33, 0.76, 0.56), at −0.85 C/m². Of that, +0.02 comes from the electrons with the atoms held, and −0.87 from the atoms' shifts.", "A plate's most nearly longitudinal thickness vibration has a coupling k² of up to 10.0%, with the plate's normal along (x, y, z) = (−0.41, 0.52, 0.75). Along it, the static permittivity with the cell held is 7.1, and the stiffness against stretching is 68 GPa. A shear thickness vibration's k² is up to 14.5%, with the normal along (x, y, z) = (0.00, 0.80, 0.61). Its motion is along (x, y, z) = (0.87, 0.05, −0.49), with an e of 0.50 C/m² in size and a stiffness at zero field of 23.2 GPa. The static permittivity along that normal is 7.3.", "In a film that its substrate holds in the plane, the transverse coefficient e₃₁,f, which is the charge on its faces for a stretch in the plane, is up to 0.87 C/m² in size, with the film's normal along (x, y, z) = (−0.29, 0.59, 0.75). With that normal, e₃₁,f is +0.87 C/m² for a stretch along (x, y, z) = (0.91, 0.41, 0.04), against +0.30 for one across that. Of the +0.87, −0.03 comes from the electrons with the atoms held, and +0.90 from the atoms' shifts. The harvesting figure e₃₁,f²/ε is up to 10.5 GPa, with the normal along (x, y, z) = (−0.29, 0.57, 0.76), where the film's relative permittivity is 8.1.", "In size, the largest longitudinal d is 17.0 pC/N, along (x, y, z) = (−0.37, 0.63, 0.68). The largest voltage coefficient g of a plate with electrodes on its faces, which is d over the free crystal's permittivity, both along its normal, is 222 mV m/N, along (x, y, z) = (−0.40, 0.60, 0.69). The largest shear coefficient of any cut is 24.2 pC/N in size, with the field along (x, y, z) = (0.13, 0.82, 0.56), and the shear in a plane that contains the field. The hydrostatic coefficient, which is the polarisation that an equal pressure on all sides gives, is 11.7 pC/N in size.", "For comparison, the crystal was relaxed again and calculated wholly in PBEsol, with a U of 3.9 eV on Mn. Its volume there is 1.1% larger. Its gap on the k-mesh is then 1.05 eV. That gives a largest longitudinal e of 0.91 C/m² and d of 37.7 pC/N, though a small error in the forces would change that d by more than a quarter. That relaxation, and any run in PBEsol with phonons or Berry phases, count in this record's times, but not in its values.", "The remaining notes are on the crystal's structure and ground state.", "Its opposed Mn moments are equal, as in an antiferromagnet, and it counts as ferrimagnetic only because no symmetry relates their sites."]}, "run_times": {"this_property": ["r²SCAN+U finite-difference Γ-point phonons with their ground state (21 atoms, 75 k-points, spin-polarised): 39 min on 16 vCPUs (Intel Xeon).", "r²SCAN+U single point with Berry-phase polarisation, 140 runs (21 atoms, spin-polarised): from 17 s (100 k-points) to 1.9 min (180 k-points) on 16 vCPUs, summing to 78 min.", "HSE06 single point (21 atoms, 3×3×3 k-mesh, spin-polarised): 4.7 min on 16 vCPUs (Intel Xeon).", "HSE06 DFPT permittivity and Born charges with their ground state (21 atoms, 3×3×3 k-mesh, further k-points of its own for the field's response, spin-polarised): 8.1 min on 32 vCPUs (Intel Xeon).", "PBEsol+U single point, 4 runs (21 atoms, spin-polarised): from 23 s (3×3×3 k-mesh, light settings) to 37 s (36 k-points) on 4 vCPUs (Intel Xeon), summing to 1.9 min.", "PBEsol+U single point (21 atoms, 168 k-points, spin-polarised): 34 s on 16 vCPUs (Intel Xeon).", "PBEsol+U search for the lowest filling of the orbitals, 2 runs (21 atoms, 12 k-points, spin-polarised, light settings): 17 to 29 s each on 4 vCPUs (Intel Xeon).", "PBEsol+U relaxation (21 atoms, 36 k-points, spin-polarised, 8 steps): 32 s on 16 vCPUs (Intel Xeon).", "PBEsol+U single point with band energies, 2 runs (21 atoms, 168 k-points, spin-polarised): 51 s (bands at 156 k-points) and 65 s (bands at 22 k-points) on 16 vCPUs (Intel Xeon).", "PBEsol+U DFPT Γ-point phonons, permittivity and Born charges with their ground state (21 atoms, 100 k-points, further k-points of its own for the field's response, spin-polarised): 6.2 min on 16 vCPUs (Intel Xeon).", "PBEsol+U single point with Berry-phase polarisation, 13 runs (21 atoms, 180 k-points, spin-polarised): 34 to 59 s each on 16 vCPUs (Intel Xeon), summing to 8.8 min.", "Together these used 42 vCPU-hours."]}}